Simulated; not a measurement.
{"formula": "CsTmP4O12·6H2O", "space_group": "C2/c", "property": "relaxed structure and formation energy", "method": {"name": "r²SCAN", "program": "our DFT code", "known_error": "On compounds of trivalent lanthanides with 4f in the core in our tests, it missed measured volumes by 1.5% and five formation enthalpies by 0.1 eV per atom on average."}, "notes": ["The hull is built from a list of measured and predicted phases of these elements, in the same method. Most of those were relaxed by a learned potential and then loosely by DFT, which in a few left the potential's cell as it was.", "The formation energy leaves out zero-point energy, which matters with so much hydrogen.", "A label such as H1 counts that element's sites, in the structure's order.", "Our list of phases has no other structure of this formula, so none was compared.", "Tm is calculated as trivalent, with its 4f electrons held in the core, so their moment and levels are left out. Its PAW file is pslibrary's, regenerated with an added f projector that was set by agreement with VASP.", "The gap in r²SCAN is usually too narrow, but the 4f levels that are left out, above all Pr's and Tb's, can really lie inside a wide gap, and make the real one narrower still."], "values": {"formation_energy_eV_per_atom": -1.864, "energy_above_hull_meV_per_atom": 29, "band_gap_eV": 6.25, "gap_is_direct": false, "least_direct_gap_eV": 6.31, "density_g_per_cm3": 3.05, "volume_Å3_per_atom": 10.99, "magnetic_order_without_4f_moments": "none", "dimensions_of_bonding": 3, "is_polar": false, "nearest_neighbours_Å": {"H–O": 0.97, "P–O": 1.48, "Tm–O": 2.27, "Cs–O": 3.09}, "neighbours": {"Cs": "12 O at 3.09 to 3.66 Å [4 more O at 3.85 to 3.95 Å]", "Tm": "8 O at 2.27 to 2.35 Å", "H1, H2, H3, H4 and H6": "1 O at 0.97 to 0.98 Å, facing 1 O at 1.78 to 1.83 Å (O–H···O 157 to 178°)", "H5": "1 O at 0.99 Å, facing 1 O at 1.68 Å (O–H···O 176°)", "P1 and P2": "4 O at 1.48 to 1.61 Å", "O1 and O9": "2 H at 0.97 to 0.99 Å (109° apart), 1 Tm at 2.33 to 2.35 Å and 1 Cs at 3.36 to 3.66 Å", "O2 and O8": "2 P at 1.59 to 1.61 Å (131 to 134° apart)", "O3": "2 H at 0.98 Å (105° apart) and 1 Cs at 3.09 Å", "O4 and O7": "1 P at 1.49 Å, 1 Tm at 2.27 to 2.31 Å and 1 Cs at 3.13 to 3.50 Å", "O5": "1 P at 1.48 Å and 1 Cs at 3.30 Å", "O6": "1 P at 1.49 Å"}, "shortest_distances_of_other_pairs_Å": {"Cs–P": 3.69}, "lowest_mixture_of_other_formulas": [{"formula": "Cs(H3PO4)(H2PO4)", "space_group": "P2_1/c", "share_of_atoms": 0.444, "formation_energy_eV_per_atom": -1.805, "structure_is_from": "the Materials Project"}, {"formula": "(H3PO4)2·H2O", "space_group": "P2_1/c", "share_of_atoms": 0.264, "formation_energy_eV_per_atom": -1.527, "structure_is_from": "the Materials Project"}, {"formula": "TmPO4", "space_group": "I4_1/amd", "share_of_atoms": 0.167, "formation_energy_eV_per_atom": -3.343, "structure_is_from": "the Materials Project"}, {"formula": "H2O", "space_group": "Cmc2_1", "share_of_atoms": 0.125, "formation_energy_eV_per_atom": -1.045, "structure_is_from": "the Materials Project"}], "energy_above_that_mixture_meV_per_atom": 29}, "measured": ["Measured at an unlisted temperature: a = 8.645 Å, b = 12.332 Å, c = 15.060 Å and β = 90.96° (Zhurnal Neorganicheskoi Khimii 35, 859, 1990; COD 1536421). The relaxed volume is 1.5% smaller. In the measured cell, the relaxed fractional coordinates put every atom but H within 0.08 Å of its measured place, and every H within 0.25 Å. A measured place of H is often rough, above all where it was found with X-rays, which hardly see H and put it too near the atom that it is bonded to.", "Measured: volume 11.15 Å³/atom (diffraction)."], "structure": {"cell": {"a": 8.628, "b": 12.183, "c": 15.051, "beta": 90.94}, "sites": [["Cs", "4e", 0, 0.0415, 0.25], ["Tm", "4e", 0, 0.3947, 0.25], ["H", "8f", 0.0501, 0.2271, 0.1059], ["H", "8f", 0.0276, 0.1962, 0.6066], ["H", "8f", 0.0959, 0.1312, 0.948], ["H", "8f", 0.1308, 0.2495, 0.3916], ["H", "8f", 0.1944, 0.186, 0.8172], ["H", "8f", 0.2188, 0.2414, 0.7222], ["P", "8f", 0.1237, 0.4119, 0.5859], ["P", "8f", 0.2066, 0.4637, 0.9255], ["O", "8f", 0.0298, 0.2739, 0.369], ["O", "8f", 0.05, 0.4012, 0.9527], ["O", "8f", 0.0567, 0.1435, 0.8874], ["O", "8f", 0.1354, 0.497, 0.1517], ["O", "8f", 0.161, 0.1122, 0.0608], ["O", "8f", 0.1755, 0.3001, 0.614], ["O", "8f", 0.1836, 0.4833, 0.3371], ["O", "8f", 0.219, 0.4407, 0.4993], ["O", "8f", 0.2277, 0.2927, 0.2275]], "relaxed_in": "r²SCAN", "before_relaxation": {"source": "a measured one from the Crystallography Open Database", "space_group": "C2/c", "cell": {"a": 8.645, "b": 12.332, "c": 15.06, "beta": 90.96}, "sites": [["Cs", "4e", 0, 0.0388, 0.25], ["Tm", "4e", 0, 0.3959, 0.25], ["H", "8f", 0.03, 0.24, 0.11], ["H", "8f", 0.04, 0.19, 0.62], ["H", "8f", 0.09, 0.14, 0.94], ["H", "8f", 0.13, 0.25, 0.38], ["H", "8f", 0.2, 0.19, 0.82], ["H", "8f", 0.23, 0.24, 0.73], ["P", "8f", 0.1262, 0.4148, 0.5848], ["P", "8f", 0.2037, 0.4621, 0.9248], ["O", "8f", 0.0269, 0.2723, 0.3689], ["O", "8f", 0.0476, 0.4019, 0.9524], ["O", "8f", 0.0494, 0.146, 0.8887], ["O", "8f", 0.1378, 0.4939, 0.1492], ["O", "8f", 0.1655, 0.1132, 0.0613], ["O", "8f", 0.1807, 0.3053, 0.6139], ["O", "8f", 0.1819, 0.4855, 0.336], ["O", "8f", 0.2157, 0.4425, 0.497], ["O", "8f", 0.2334, 0.2953, 0.2292]]}}, "notes_on_the_results": {"notes": ["DFT reaches this structure both by itself and after a learned potential has taken the relaxation's first steps. No distortion of lower symmetry was looked for, except any that an order of spins or orbitals brings, so the crystal may be unstable against one.", "The formation energy is relative to bcc Cs, hcp Tm (with weak ferromagnetic 5d moments in r²SCAN; another order or stacking of that metal may lie slightly lower), H₂ molecules, black P (measured enthalpies start from red P or else from white P, which lies higher) and O₂ molecules.", "The relaxed crystal is itself among the listed phases, one from the Materials Project, and the Materials Project or the COD lists a sample in its space group.", "Formation energies here have false steps from one lanthanide to the next. In our tests against measurement, and relative to La₂O₃, the sesquioxides in plain r²SCAN are bound too weakly by 0.4 eV for each Pr, 0.25 for Nd and 0.1 for Sm, and too strongly for Tb to Tm. The energy above the hull mostly cancels these steps. These calculations overstate the lanthanides' contraction. In our r²SCAN tests against measured cells, insulators' volumes were typically 2% too large with Pr or Nd and 1 to 2% too small with Dy to Tm, against 0.5% too large with Y, La or Lu.", "No moments survive from a start with parallel spins.", "The band gap is indirect, from a point near k = (0.16, 1, −0.01) to Γ. The least direct gap lies at Γ. Here k is in the reciprocal axes of the conventional cell."]}, "run_times": {"relaxation_and_ground_state": ["The learned potential PET-OMat, first guess at the structure, which DFT may not use (72 atoms): 23 s on 4 vCPUs (AMD EPYC).", "Our DFT code, r²SCAN single point, 3 runs (72 atoms): from 30 s (60 k-points) to 42 s (16 k-points, spin-polarised) on 16 vCPUs (AMD EPYC), summing to 1.9 min.", "Our DFT code, r²SCAN relaxation, 2 runs (72 atoms): 70 s (8 k-points, 9 steps) and 1.9 min (16 k-points, 11 steps) on 16 vCPUs (AMD EPYC).", "Our DFT code, r²SCAN single point with band energies, 3 runs (72 atoms, 16 k-points): from 18 s (bands at 10 k-points) to 53 s (bands at 58 k-points) on 16 vCPUs (AMD EPYC), summing to 97 s.", "Together these used 1.8 vCPU-hours."]}}